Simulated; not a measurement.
{"film": "amorphous In–Sn oxide (In:Sn = 5:1)", "defect": "one added H", "series": "Added H atoms in amorphous In–Sn oxide (In:Sn = 5:1), from site to site", "method": "Plane-wave PAW DFT in our DFT code, at the one k-point (¼, ¼, ¼) and at the film's own fixed lattice. r²SCAN found the structures, with the middle of a smooth cutoff at 330 eV in the searches and then at 540 eV. HSE06, DD-PBE0 and HISS are single points at those structures, at 510 eV. DD-PBE0 has 1/ε∞ = 0.242 of exact exchange, by the film's calculated ε∞, and HISS is a double range-separated hybrid. An even number of electrons was relaxed without spin, and then tested for a lower magnetic state in r²SCAN, but in the hybrids only at saddles with a narrow gap. \"HSE06, relaxed\" is no single point, but has each structure converged again in HSE06. At each charge DFT relaxed starting structures about the site, and for a full shell that stayed there a learned potential proposed more. The lowest form at the site was taken, which needn't be the lowest in the cell. Where hops were searched, it then settled, step by step, into any lower minimum that it reaches with its electrons kept, either over less than 0.2 eV or, if that minimum is no hop away, by a way no higher than its lowest hop. Values are for the settled form unless they say otherwise. H was searched throughout one sphere, of radius 3.5 Å about an O, so its forms lie at different places. At +1 it's a hydroxyl. At −1 it was searched as H⁻ on metal, and separately as a hydroxyl beside two electrons that metals trap within 4.2 Å of the H, and a level takes the lower of those in each method unless it says otherwise. That second search mostly began by drawing two metals together as the O between them made way, or by making room for a lone pair on any Sn, Sb or Ge. It had no learned potential, hops or settling, so how fast its form arises is unknown, and charge 0 wasn't started from it. A formation energy has the Fermi level at the conduction edge, counts O from ½O₂ and H from ½H₂ at rest, and has Kumagai and Oba's correction for a charge's images. A level (q/q′) is the Fermi level at which those charges tie. Levels are counted from the same method's conduction edge in the perfect cell, with its atoms at rest, so a negative one is in the gap and a positive one in the band. That edge is at Γ, from a 2×2×2 mesh. Electrons that spread over more than a quarter of the atoms are the band's, and give no value. Atoms' shares and charges, lengths and harmonic wavenumbers are r²SCAN's. A free energy adds the ideal gas and three modes for each atom that comes or goes, and no other change in the film's vibrations or edges. To see whether the glass itself had relaxed, each full shell's form was undone, with any missing O put back in the best of up to 25 holes. A form one hop away wasn't, and may include such a gain. It's the end of one of the lowest few hops, and others may end lower. A metal counts as bonded to O and to H within 2.65 and 2.45 Å for In and 2.6 and 2.35 Å for Sn. A bond to O is broken or made if it passes that by 0.15 Å on both sides. Coordinates are in Å from the O, the vacant site, the H or the middle of two H.", "film's_making": "The film is modelled by 6 cubic and periodic cells of 155 atoms, with no surface and no hydrogen of their own. They're fully oxidised (In at +3, Sn at +4), so no cation dopes them, and they have no carriers. A learned potential cooled each from a melt, at 30 K/ps from 1,900 to 700 K, at no pressure. Its cations began mixed at random, and cells so small can't show whether they would separate. 3 more of this film's cells were dropped for beginning to crystallise. r²SCAN relaxed the cells to zero pressure, though a cube keeps a shear stress, mostly of 1 to 2 GPa, and aged them: it put a vacancy (neutral, and +2) or a proton at each O, or a hydride beside each metal atom, relaxed, undid that and relaxed again, and kept forms that were over 0.04 eV lower with no O–O or metal–metal bond. A wider search can still find lower ones. A sputtered or ALD film isn't made so, and its structure may differ.", "known_errors": "A random sample of defects was repeated, across some tens of amorphous oxides of In or Sn with various other cations. At the same structures, 34 r²SCAN levels differed in VASP by 0.03 eV, and 70 formation energies by 0.05 (root mean squares; 2 and 4% of the gap). From each method's conduction edge, 136 levels lay on average 0.53 eV higher in r²SCAN than in the RPA with G₀W₀'s edge, and 0.38 higher in HSE06 (20 and 14% of G₀W₀'s gap). DD-PBE0's and HISS's differed from the RPA's by 2 and 4% of it (root mean squares), though their gaps are 19 and 23% wider. None of those was a one-electron level, or that of a hydroxyl's own search. At 16 sites in ten oxides with other cations than In, Ga and Zn, about 50% more starts were added to r²SCAN's search for a hydroxyl at −1. Fourteen kept their energy within 0.05 eV. One came out 0.09 eV higher, and one 0.74 lower, which lowers its level by about a third of r²SCAN's gap. The following tests are of the same methods in amorphous In–Ga–Zn oxides. At 34 sites r²SCAN's search was repeated with twice the effort and another seed. Of their 60 forms, 49 kept their energy within 0.05 eV. Seven came out lower, by up to 0.4 eV (about 30% of r²SCAN's gap), and four higher, by up to 0.75. Forms in five compositions were relaxed again in cells eight times as large, in r²SCAN at the lower cutoff and with no new search. Some bare vacancies then gave their electrons to the band, and fell by 0.4 to 1.5 eV (30% of r²SCAN's gap or more), so the small cell can hold forms that a film wouldn't. They were all three neutral ones whose filled level lay within 0.3 eV of the conduction edge, three of 13 from there to 0.7, and seven of nine at +1 within 0.6, but none of 13 deeper forms. With electrons kept at the defect, 39 levels moved by 0.05 eV (root mean square; 4% of that gap), and 81 formation energies by 0.06, but 20 others, in which more than five atoms move over 0.5 Å, by 0.18 (15%). Those tests were made before the hydroxyl was searched at −1. With about twice the starts its energy stayed within 0.05 eV at 17 of 24 sites, fell at six, by up to 0.3 eV (about 25% of r²SCAN's gap), and rose at one, by 0.4. A site then also starts from the whole cell's other minima, which lowered about one in eight, by a median of 0.3 eV and up to 1.2. Others may be missed by as much. In cells eight times as large, 20 forms with two electrons trapped beside one H were relaxed again too. Five of the nine whose filled level lay over r²SCAN's conduction edge or within 0.3 eV of it gave them to the band, but none of 11 deeper ones. With their electrons kept, their levels moved by 0.05 eV (root mean square; 3% of r²SCAN's gap). With the hydroxyl, 13 r²SCAN levels differed in VASP by 0.02 eV (2% of the gap), and 11 lay on average 0.57 eV over the RPA's, HSE06's 0.36 over, DD-PBE0's 0.04 under and HISS's 0.06 over (19, 12, 1 and 2% of G₀W₀'s gap). The correction for images puts its whole charge at the H, which by a model of two point charges lowers its level by about 0.02 eV.", "lab_check": "Nothing that this method gives for defects in this film has been checked against measurements. Against six measured amorphous oxides with Sn or Mg, HSE06's gaps were on average 31% too narrow, and HISS's and DD-PBE0's 12 and 15% off (root mean squares). What follows is of the same method in oxides of In, Ga and Zn alone. We found no measured thermodynamic level or formation energy of this defect in an amorphous film, so those and their trends with composition are unchecked. r²SCAN and HSE06 make H a shallow donor in crystalline ZnO, In₂O₃ and β-Ga₂O₃, as H or muonium is observed to be, while DD-PBE0 and HISS put its (+1/−1) level 0.3 eV under β-Ga₂O₃'s conduction edge. In dense amorphous InGaZnO₄ each method makes the lowest H⁺ stabler than the lowest H⁻ up to the conduction edge, in all eight cells, and in HSE06 no neutral atom was stable at any of 58 sites, as measured carriers and muons imply. A hydroxyl beside two trapped electrons, which was searched after that check, is stabler than the cell's lowest H⁺ at the edge in one of them in DD-PBE0 and HISS, and in none in r²SCAN or HSE06. With no bar set, H⁻'s filled level there (at the 50 or so sites where it stood out from the valence band) was on average 27% shallower in HSE06 than a measured state that grows with H but may be OH's, and 3 to 6% deeper in HISS and DD-PBE0. Five of hydrogen's harmonic wavenumbers in crystalline ZnO and In₂O₃ were 5.3% from measured ones in r²SCAN (root mean square, with the stretches' anharmonicity taken out), which just misses our bar of 5%. HSE06's gap of amorphous InGaZnO₄ is 21% under measured ones, and DD-PBE0's and HISS's are 8 to 9% over.", "cell": {"atoms": "In50 Sn10 O95", "side_Å": 12.69, "film's_density_g/cm³": 6.92}, "site": "cell 6, site 135, an O that was chosen at random, apart from its cell's others", "cell's_gap_eV": {"r²SCAN": 1.0, "HSE06": 1.96, "DD-PBE0": 2.58, "HISS": 2.93, "HSE06, relaxed": 2.05}, "calculated_static_permittivity_in_the_correction": 17.0, "charges": [{"charge": "+1", "starting_structures": "54, of which 12 went to another place or bonding", "hydrogen_is": "a hydroxyl", "hydrogen": [{"nearest_O_Å": 1.021, "next_O_Å": 1.51, "between_those_O_Å": 2.52, "nearest_O's_metals": "In at 2.12 Å (6 O), In at 2.19 Å (5 O), In at 2.63 Å (6 O)", "Bader_charge_e": 0.63}], "from_the_chosen_site_Å": 1.47, "film's_change": {"furthest_move": "O by 0.48 Å", "bonds_broken": "1 In–O", "bonds_made": "1 In–O"}, "atoms_within_3.5_Å_xyz": "H 0.00 0.00 0.00; O -0.35 0.94 0.17; O 0.54 -1.41 -0.07; O -0.37 -0.19 -2.53; In 1.64 0.65 1.87; In -1.34 1.43 -1.72; In -2.07 0.77 1.39; In -0.93 -2.00 -1.44; O -2.75 -0.95 -0.13; In 2.51 -1.46 -0.59; O 3.00 0.41 0.27; O -0.18 1.43 2.75; O -1.37 -1.72 2.22; In 0.28 -2.81 1.56; O 1.75 -1.40 2.34; O 1.61 2.80 1.19", "H's_wavenumbers_cm⁻¹": [2607, 1225, 1104], "formation_energy_eV": {"r²SCAN": -1.76, "HSE06": -1.74, "DD-PBE0": -1.47, "HISS": -1.49, "HSE06, relaxed": -1.69}, "of_which_the_images'_correction_in_r²SCAN_eV": 0.09, "to_add_for_a_free_energy_eV": {"for its H, against 0.05 bar of H₂": {"100 °C": 0.42, "250 °C": 0.55}}}, {"charge": "0", "searched_without": "any start from the hydroxyl beside trapped electrons, which with one electron may be a form too, and the lowest", "starting_structures": "2, of which 2 gave electrons to the conduction band", "no_form": "r²SCAN found none here, and the hybrids weren't tried."}, {"charge": "−1", "searched_as": "H⁻ on metal", "starting_structures": "45, of which 2 went to another place or bonding and 20 gave electrons to the conduction band", "hydrogen_is": "H on metal", "hydrogen": [{"nearest_O_Å": 2.454, "its_metals": "In at 1.84 Å (6 O), In at 1.84 Å (5 O)", "Bader_charge_e": -0.42}], "from_the_chosen_site_Å": 3.2, "film's_change": {"furthest_move": "O by 0.28 Å"}, "atoms_within_3.5_Å_xyz": "H 0.00 0.00 0.00; In 1.46 -0.99 0.53; In -1.22 1.22 -0.64; O 0.99 -1.51 -1.66; O 0.06 -0.81 2.32; O 0.32 2.47 0.66; O -0.07 1.33 -2.51; O -2.32 -0.34 -1.61; O 2.80 0.66 -0.67; O -2.64 1.04 0.97; In -1.94 -0.23 2.44; O -1.99 -2.13 1.18; In 1.85 0.37 -2.57; O 2.61 0.20 2.01; In 2.48 2.05 0.89", "H's_wavenumbers_cm⁻¹": [1758, 738, 554], "highest_filled_Kohn–Sham_level_with_over_8%_on_H,_where_near_or_over_the_valence_edge_eV": {"r²SCAN": -0.69, "HSE06": -1.45, "DD-PBE0": -2.06, "HISS": -2.24, "HSE06, relaxed": -1.58}, "formation_energy_eV": {"r²SCAN": 1.53, "HSE06": 1.39, "DD-PBE0": 1.11, "HISS": 0.93, "HSE06, relaxed": 1.31}, "of_which_the_images'_correction_in_r²SCAN_eV": 0.08, "to_add_for_a_free_energy_eV": {"for its H, against 0.05 bar of H₂": {"100 °C": 0.3, "250 °C": 0.42}}}, {"charge": "−1", "searched_as": "a hydroxyl beside two trapped electrons", "starting_structures": "98, of which 77 gave electrons to the conduction band, 4 trapped their charge elsewhere in the film and 7 went to another place or bonding", "hydrogen_is": "a hydroxyl", "hydrogen": [{"nearest_O_Å": 0.974, "next_O_Å": 1.81, "between_those_O_Å": 2.76, "nearest_O's_metals": "In at 2.13 Å (5 O), In at 2.14 Å (5 O)", "Bader_charge_e": 0.59}], "trapped_electrons": {"of_the_highest_filled_level": "Sn with 5 O has 16% (and gains 0.61 e), In with 4 O has 15% (and gains 0.46 e)", "closest_of_those_metals": "Sn–In at 2.84 Å, against 3.52 in the perfect film"}, "from_the_chosen_site_Å": 0.79, "film's_change": {"furthest_move": "O by 1.32 Å", "move_over_0.5_Å": "3 O, 3 In and 1 Sn", "bonds_broken": "8 In–O", "bonds_made": "3 In–O"}, "atoms_within_3.5_Å_xyz": "H 0.00 0.00 0.00; O -0.71 -0.63 -0.22; O 1.35 0.88 0.82; In -0.30 2.09 1.42; In 1.52 -1.38 1.67; In -1.58 -0.40 -2.15; In -2.50 -0.57 0.95; O -1.32 0.46 2.36; O -1.35 2.56 -0.24; In 2.94 0.69 -0.61; O 2.83 -1.46 -0.02; O 0.35 -3.24 -0.37; O -0.93 1.40 -2.83; O -3.31 0.10 -0.98", "H's_wavenumbers_cm⁻¹": [3481, 937, 772], "trapped_electrons'_Kohn–Sham_level_eV": {"r²SCAN": -0.08, "HSE06": -0.59, "DD-PBE0": -1.18, "HISS": -1.12, "HSE06, relaxed": -0.77}, "formation_energy_eV": {"r²SCAN": 1.05, "HSE06": 0.63, "DD-PBE0": 0.37, "HISS": 0.07, "HSE06, relaxed": 0.54}, "of_which_the_images'_correction_in_r²SCAN_eV": 0.03, "relaxed_at_+1,_in_r²SCAN_at_the_lower_cutoff": {"over_the_form_given_at_+1_eV": 0.49, "film's_furthest_atom_from_its_first_place_Å": 0.52}}], "level_(+1/−1)_from_the_conduction_edge_eV": {"r²SCAN": 1.4, "HSE06": 1.19, "DD-PBE0": 0.92, "HISS": 0.78, "HSE06, relaxed": 1.12}, "that_level_with_each_form_at_−1_eV": {"searched as H⁻ on metal": {"r²SCAN": 1.64, "HSE06": 1.56, "DD-PBE0": 1.29, "HISS": 1.21, "HSE06, relaxed": 1.5}, "searched as a hydroxyl beside two trapped electrons": {"r²SCAN": 1.4, "HSE06": 1.19, "DD-PBE0": 0.92, "HISS": 0.78, "HSE06, relaxed": 1.12}}, "stable_charge_at_the_conduction_edge,_before_any_hop": {"r²SCAN": "+1", "HSE06": "+1", "DD-PBE0": "+1", "HISS": "+1", "HSE06, relaxed": "+1"}, "those_methods_agree_on_it": true, "notes": ["In the second form at −1, in r²SCAN, the highest filled level lies over the conduction edge or within 0.3 eV of it, so in a larger cell the band may take its electrons.", "In the second form at −1, a start whose charge was trapped further off, and so doesn't count as this defect's, lay 0.2 eV lower in the search."], "note_on_the_runs": "A run of rough relaxations has up to four, with the time of all and the steps of the longest.", "run_times": ["rough r²SCAN relaxations of a search, in our DFT code, 58 runs (155 to 156 atoms): 73 to 1,629 s each on 4 vCPUs (AMD EPYC, Intel Xeon).", "relaxations with a learned potential, and not DFT, 2 runs (156 atoms): 6 to 10 s each on one shared H100.", "r²SCAN relaxation and single point, in our DFT code, 4 runs (155 to 156 atoms): 220 to 236 s each on 8 vCPUs (AMD EPYC).", "single points in HSE06, DD-PBE0, HISS, with the search for lower states, in our DFT code (156 atoms): 760 s on 16 vCPUs (Intel Xeon).", "HSE06 relaxation and single point, in our DFT code (156 atoms): 480 s on 16 vCPUs (AMD EPYC).", "r²SCAN force constants by finite differences, in our DFT code, 3 runs (156 atoms): 210 to 443 s each on 8 vCPUs (AMD EPYC).", "single points in HSE06, DD-PBE0, HISS, with the search for lower states, in our DFT code, 3 runs (155 to 156 atoms): 38 to 51 s each on one H100.", "HSE06 relaxation and single point, in our DFT code, 3 runs (155 to 156 atoms): 22 to 27 s each on one H100.", "the molecule H₂ in each method, in our DFT code (2 atoms): 97 s on 8 vCPUs (AMD EPYC).", "single points in r²SCAN, HSE06, DD-PBE0, HISS, with the search for lower states, in our DFT code (155 atoms): 3,739 s on 32 vCPUs (Intel Xeon).", "single points in HSE06, with the search for lower states, in our DFT code (155 atoms): 35 s on one H100."]}